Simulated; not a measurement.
{"formula": "Y2Ni5Si3", "space_group": "Ibam", "property": "orbital make-up of the electronic states", "method": {"name": "r²SCAN, with Löwdin's projections of the states", "program": "our DFT code", "known_error": "In our tests on 61 crystals, our DFT code and VASP agreed within 0.05 eV on a centre and 1 point on a share nine times in ten, but another choice of orbitals often changes a share by 10 to 60% of itself, and typically moves a centre by 0.1 eV, or by 0.3 for an early metal's d and 0.7 for a metal's p."}, "notes": ["Our DFT code projects the states on free atoms' orbitals, made orthogonal by Löwdin's method, and our own script averages over energy, so counts and shares are approximate.", "A shell's centre is the mean energy of the middle 80% of its filled states, over all its element's atoms, and its marks are the means around their 10% and 90% points. Its count includes its share of the bonds, so a formally empty shell has one too.", "Energies are from the Fermi level, and states are counted down to −12 eV, or −17 for Y 4d and Si 3p. A shell may have gaps between its marks, so its centre is a mean and needn't be a level. Weight in a distant band can pull a mark far out, and the centre too.", "Densities of states are of both spins, and are converged to about 5%, except beside narrow peaks and in dips. Those at the Fermi level are averaged over about 0.1 eV, so beside a steep edge they take in its tail.", "The rest of the states lies in shells that aren't named, such as most elements' outer s, or in no orbital, as between the atoms. Most metals' empty p shells aren't projected on, so their neighbours' counts and shares take in part of that weight.", "The d shell of Y is wide enough to take in part of the neighbours' states, so its weight in the filled states and at the Fermi level can be too high."], "caution": "The crystal's structure or ground state is in some doubt; see the notes after the results.", "structure": {"cell": {"a": 9.4, "b": 11.296, "c": 5.507}, "sites": [["Y", "8j", 0.2444, 0.3722, 0], ["Ni", "4a", 0, 0, 0.25], ["Ni", "8g", 0, 0.2329, 0.25], ["Ni", "8j", 0.1229, 0.6233, 0], ["Si", "4b", 0.5, 0, 0.25], ["Si", "8j", 0.1354, 0.1188, 0]], "relaxed_in": "r²SCAN", "starting_structure": "a calculated one from the Alexandria database"}, "values": {"filled_shells": {"Y 4d": {"electrons_per_atom": 2.2, "centre_eV": -2.78, "lower_mark_eV": -7.4, "upper_mark_eV": -0.4}, "Ni 3d": {"electrons_per_atom": 8.9, "centre_eV": -2.2, "lower_mark_eV": -3.7, "upper_mark_eV": -0.9}, "Si 3p": {"electrons_per_atom": 3.1, "centre_eV": -3.6, "lower_mark_eV": -5.9, "upper_mark_eV": -0.8}}, "states_at_the_fermi_level_per_eV_per_atom": 0.56, "mean_states_per_eV_per_atom_in_ranges_from_the_fermi_level": {"−1.5 to 0 eV": 0.97, "−0.3 to 0 eV": 0.68, "0 to 0.3 eV": 0.56, "0 to 1.5 eV": 0.46}, "shares_at_the_fermi_level_percent": {"Ni 3d": 49, "Y 4d": 20, "Si 3p": 20, "the rest": 11}, "states_at_the_fermi_level_per_eV_per_atom_of_its_element": {"Y 4d": 0.56, "Ni 3d": 0.55, "Si 3p": 0.37}}, "ground_state": {"method": "r²SCAN", "program": "our DFT code", "energy_above_hull_meV_per_atom": 42, "magnetic_order": "antiferromagnetic", "kind_of_order_is_decided_in_this_method": false}, "notes_on_the_results": {"notes": ["Within 1.5 eV of the Fermi level the density of states, per eV and atom and averaged over about 0.1 eV, is highest (1.53) at −1.20 eV. Within 1.5 eV of the Fermi level it is lowest (0.31) at +1.35 eV.", "The remaining notes are on the crystal's structure and ground state.", "The magnetic order is undecided, since the lowest states are too close to rank with confidence. Only some starts reach its moments, and DFT often gives such a metal moments that the real one lacks, so this one's may not be real."]}, "run_times": {"this_property": ["Our DFT code, r²SCAN single point with density of states (40 atoms, 147 k-points, 845-point k-mesh for the density of states, spin-polarised): 11 min on 16 vCPUs (AMD EPYC).", "Our DFT code, r²SCAN single point with density of states (40 atoms, 484 k-points, 845-point k-mesh for the density of states, spin-polarised): 16 min on 32 vCPUs (AMD EPYC).", "Together these used 11 vCPU-hours."]}}